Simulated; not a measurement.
{"material": "amorphous Si₀.₆Ba₀.₄O₁.₆ on Si₃Ge", "family": "amorphous insulators on silicon, germanium and other cubic channels", "design": {"channel": "Si3Ge", "host": "Si", "guest": "Ba", "share": 0.4, "nitrogen": 0}, "what": "one periodic stack of amorphous Si₀.₆Ba₀.₄O₁.₆ and Si₃Ge(001), with two interfaces", "formula": "Ba18Ge24O88Si91", "method": "A stack is periodic, with two abrupt interfaces on Si₃Ge(001), and has no native oxide, interlayer, hydrogen or fixed charge. The insulator has just enough extra anions to take the electrons of the faces' cut bonds. The channel is an unstrained, ordered cell of eight atoms, and not a random alloy. The insulator was melted and quenched between the faces by the learned potential PET-MAD, with every mass set to 25 u, under restraints that keep the channel whole, its back bonds free of anions, the anions apart and the film unpolarised. Then r²SCAN relaxed it for up to about eight steps at one k-point, with the channel's inner planes held, and lined up the two sides by the potentials at their atoms. The insulator's edges are medians over 6 cells of the glass alone, which PET-MAD quenched and r²SCAN relaxed. They are from PBE0 with 1/ε∞ of exact exchange, in one snapshot of PET-MAD's zero-point and 300 K vibrations. The channel's edges are HSE06's at r²SCAN's lattice, with the valence edge raised as spin–orbit coupling raises r²SCAN's. The code is our DFT code, but for the channel's lattice and spin–orbit shift and the glass's ε∞, which are VASP's.", "check_against_measurements": {"summary": "This method failed its check, against internal photoemission from one group on 12 channels and photoemission from seven groups on silicon. Between channels, a change in the insulator's conduction edge over the channel's valence edge was 0.68 eV off (root mean square), where 0.5 was allowed and predicting no change gives 0.70. A change of insulator was 0.69 eV off for electrons, against 0.64, and 0.87 for holes, against 0.92. Without silica, both were about twice as far off as predicting no change. Against internal photoemission, the conduction edges of insulators other than silica lay 0.5 eV too low on silicon, on average, and 0.5 eV too high on germanium. Barriers for holes were 0.7 eV too high on average, and Al₂O₃'s and HfO₂'s on silicon 0.9 to 2.3 eV too high. Nine of the alloy channels weren't compared, SiGe among them. The channel's gap, which the barrier for electrons subtracts, is unchecked, as are the density, the permittivity and the bonds.", "properties": {}}, "caveats": ["The potential feels no long-range field, and it sets where the ions near the interface end up, and so the interface's dipole. Melting eight pairs again in r²SCAN moved their mean barriers by up to 0.7 eV, and the standard errors leave that out.", "A stack has a gap if r²SCAN gives it over 0.3 eV at its one k-point. The others are averaged in, and the mean is unsound if they are the majority.", "By our own rule, a cell is partly crystallised if its cations' strongest Bragg peak is over half a perfect crystal's. Glassy ones have 0.15 to 0.4 of it, and some lie between.", "The hybrid's gaps of these glasses can miss those of real films by about 2 eV either way. Silica's is 9.9 eV against a measured 8.9 (Afanas'ev and Stesmans, 2000)."], "against_photoemission": "This very pair wasn't compared. In the check's Si₀.₆Hf₀.₄O₂ on Si, the insulator's conduction edge over the channel's valence edge is 0.28 eV above one group's measured value, and the barrier for holes is 1.22 eV above one group's measured value. In the check's SiO₂ on Si, the insulator's conduction edge over the channel's valence edge is 0.11 eV below the median of 3 series of measurements (whose values span 0.2 eV), and the barrier for holes is 1.13 eV above the median of 5 series of measurements (whose values span 0.5 eV). This design may miss by another amount.", "this_stack": {"electron_barrier_ev": 1.807, "hole_barrier_ev": 4.582, "r2scan_gap_at_one_k_point_ev": 1.245}, "mean_of_all_stacks": {"electron_barrier_ev": 2.31, "hole_barrier_ev": 4.079, "percent_with_a_gap": 90.0}, "partly_crystallised": false, "strongest_bragg_peak_of_the_cations": 0.23, "mean_atom_of_the_channel_faces": {"bonds_to_insulator_anions": 2.062, "bonds_to_insulator_cations": 0.0, "bonds_along_the_face": 0.0, "share_with_under_four_bonds": 0.0}, "largest_force_left_ev_angstrom": 0.128, "quench_ps": 13.8, "structure_from_learned_potential": {"lattice_angstrom": [[10.99, 0.0, 0.0], [0.0, 10.99, 0.0], [0.0, 0.0, 34.951]], "sites_fractional": [["Si", 0.9835, 0.993, 0.3946], ["Si", 0.2694, 0.2764, 0.4007], ["Si", 0.9727, 0.4731, 0.3912], ["Si", 0.2786, 0.7827, 0.387], ["Si", 0.4871, 0.9831, 0.388], ["Si", 0.7641, 0.2695, 0.3916], ["Si", 0.4703, 0.4932, 0.3985], ["Si", 0.7839, 0.7735, 0.3964], ["Ge", 0.1254, 0.3673, 0.3564], ["Si", 0.3752, 0.1365, 0.357], ["Ge", 0.1234, 0.8856, 0.354], ["Si", 0.3792, 0.628, 0.3533], ["Ge", 0.6159, 0.3838, 0.3579], ["Si", 0.8762, 0.1294, 0.3539], ["Ge", 0.6316, 0.8656, 0.354], ["Si", 0.8777, 0.628, 0.3555], ["Si", 0.0014, 0.2487, 0.3144], ["Ge", 0.2541, 0.0094, 0.3148], ["Si", 0.0026, 0.7502, 0.3151], ["Ge", 0.2482, 0.5008, 0.3154], ["Si", 0.5012, 0.2529, 0.3158], ["Ge", 0.7512, 0.002, 0.3144], ["Si", 0.5026, 0.7477, 0.3137], ["Ge", 0.7483, 0.5035, 0.3158], ["Si", 0.1236, 0.1264, 0.2751], ["Si", 0.3764, 0.3736, 0.2751], ["Si", 0.1236, 0.6264, 0.2751], ["Si", 0.3764, 0.8736, 0.2751], ["Si", 0.6236, 0.1264, 0.2751], ["Si", 0.8764, 0.3736, 0.2751], ["Si", 0.6236, 0.6264, 0.2751], ["Si", 0.8764, 0.8736, 0.2751], ["Si", 0.9986, 0.0014, 0.2367], ["Si", 0.2514, 0.2486, 0.2367], ["Si", 0.9986, 0.5014, 0.2367], ["Si", 0.2514, 0.7486, 0.2367], ["Si", 0.4986, 0.0014, 0.2367], ["Si", 0.7514, 0.2486, 0.2367], ["Si", 0.4986, 0.5014, 0.2367], ["Si", 0.7514, 0.7486, 0.2367], ["Ge", 0.1236, 0.3736, 0.1974], ["Si", 0.3764, 0.1264, 0.1974], ["Ge", 0.1236, 0.8736, 0.1974], ["Si", 0.3764, 0.6264, 0.1974], ["Ge", 0.6236, 0.3736, 0.1974], ["Si", 0.8764, 0.1264, 0.1974], ["Ge", 0.6236, 0.8736, 0.1974], ["Si", 0.8764, 0.6264, 0.1974], ["Si", 0.9986, 0.2486, 0.1572], ["Ge", 0.2514, 0.0014, 0.1572], ["Si", 0.9986, 0.7486, 0.1572], ["Ge", 0.2514, 0.5014, 0.1572], ["Si", 0.4986, 0.2486, 0.1572], ["Ge", 0.7514, 0.0014, 0.1572], ["Si", 0.4986, 0.7486, 0.1572], ["Ge", 0.7514, 0.5014, 0.1572], ["Si", 0.1236, 0.1264, 0.1179], ["Si", 0.3764, 0.3736, 0.1179], ["Si", 0.1236, 0.6264, 0.1179], ["Si", 0.3764, 0.8736, 0.1179], ["Si", 0.6236, 0.1264, 0.1179], ["Si", 0.8764, 0.3736, 0.1179], ["Si", 0.6236, 0.6264, 0.1179], ["Si", 0.8764, 0.8736, 0.1179], ["Si", 0.9972, 0.0023, 0.0781], ["Si", 0.2498, 0.2537, 0.0797], ["Si", 0.0024, 0.4997, 0.0767], ["Si", 0.2541, 0.7499, 0.0774], ["Si", 0.5042, 0.9942, 0.081], ["Si", 0.7568, 0.2486, 0.0796], ["Si", 0.4984, 0.5004, 0.0783], ["Si", 0.7596, 0.7441, 0.0795], ["Ge", 0.1187, 0.3612, 0.0356], ["Si", 0.3913, 0.1347, 0.0463], ["Ge", 0.1232, 0.8765, 0.0382], ["Si", 0.3832, 0.6279, 0.0366], ["Ge", 0.6249, 0.3671, 0.0411], ["Si", 0.8874, 0.139, 0.0377], ["Ge", 0.6308, 0.8657, 0.0421], ["Si", 0.8864, 0.6341, 0.0361], ["Si", 0.0385, 0.2072, 0.9866], ["Ge", 0.255, 0.0284, 0.0074], ["Si", 0.0305, 0.7378, 0.9939], ["Ge", 0.2382, 0.5126, 0.9965], ["Si", 0.516, 0.2294, 0.0007], ["Ge", 0.7284, 0.0245, 0.0053], ["Si", 0.5415, 0.722, 0.0], ["Ge", 0.7411, 0.5072, 0.0017], ["Si", 0.9293, 0.8968, 0.5978], ["Si", 0.1963, 0.3473, 0.5949], ["Ba", 0.4853, 0.7539, 0.8431], ["O", 0.4088, 0.7007, 0.7559], ["O", 0.607, 0.819, 0.7487], ["O", 0.7079, 0.0401, 0.4845], ["O", 0.0431, 0.8802, 0.7415], ["O", 0.833, 0.7544, 0.7432], ["O", 0.1561, 0.4245, 0.6342], ["O", 0.8621, 0.3685, 0.8895], ["O", 0.9964, 0.3159, 0.9549], ["O", 0.5092, 0.1972, 0.4733], ["O", 0.6751, 0.6133, 0.7128], ["Ba", 0.835, 0.6967, 0.6564], ["Ba", 0.5877, 0.005, 0.657], ["Ba", 0.6415, 0.047, 0.8864], ["Si", 0.6953, 0.7, 0.7494], ["O", 0.4179, 0.0344, 0.6115], ["O", 0.0686, 0.1015, 0.5215], ["O", 0.4498, 0.2976, 0.9672], ["Si", 0.0955, 0.5505, 0.7325], ["O", 0.7992, 0.1988, 0.9387], ["Si", 0.6019, 0.2793, 0.6973], ["O", 0.1965, 0.0414, 0.7725], ["Si", 0.8611, 0.3332, 0.935], ["O", 0.0946, 0.4245, 0.7541], ["O", 0.617, 0.6338, 0.6414], ["O", 0.5043, 0.5549, 0.4383], ["Si", 0.0922, 0.0233, 0.7382], ["O", 0.2361, 0.4364, 0.5618], ["O", 0.3317, 0.9704, 0.965], ["O", 0.6257, 0.4124, 0.6772], ["O", 0.3432, 0.5948, 0.8794], ["O", 0.0382, 0.6529, 0.7619], ["Ba", 0.875, 0.3177, 0.7502], ["Si", 0.4567, 0.3209, 0.7678], ["Si", 0.5876, 0.5557, 0.6776], ["O", 0.22, 0.2399, 0.4424], ["O", 0.8833, 0.8836, 0.4019], ["O", 0.2052, 0.0482, 0.5834], ["O", 0.4465, 0.5637, 0.6931], ["Si", 0.3405, 0.0679, 0.7796], ["O", 0.301, 0.7469, 0.9398], ["O", 0.7806, 0.9729, 0.9593], ["O", 0.7609, 0.4135, 0.8197], ["O", 0.4836, 0.2122, 0.6816], ["Si", 0.389, 0.2343, 0.844], ["O", 0.9068, 0.8247, 0.5583], ["O", 0.9375, 0.8247, 0.808], ["O", 0.999, 0.0837, 0.9609], ["O", 0.3733, 0.1973, 0.7568], ["Ba", 0.2885, 0.0496, 0.4862], ["Si", 0.2139, 0.7124, 0.4721], ["O", 0.0329, 0.5179, 0.4315], ["O", 0.7435, 0.74, 0.4388], ["O", 0.8717, 0.3687, 0.4057], ["O", 0.2194, 0.5615, 0.4794], ["O", 0.3693, 0.3859, 0.4075], ["O", 0.9694, 0.3037, 0.825], ["O", 0.7707, 0.1852, 0.8427], ["O", 0.4665, 0.3198, 0.8134], ["O", 0.1847, 0.1645, 0.985], ["Si", 0.0192, 0.4478, 0.655], ["O", 0.122, 0.6579, 0.901], ["O", 0.3686, 0.1683, 0.5439], ["O", 0.8897, 0.0294, 0.8943], ["O", 0.9982, 0.4743, 0.5054], ["O", 0.8146, 0.9178, 0.6271], ["O", 0.6264, 0.6117, 0.9828], ["Si", 0.7186, 0.5532, 0.8272], ["Si", 0.3376, 0.1257, 0.5865], ["Si", 0.0544, 0.7947, 0.9067], ["O", 0.7212, 0.1947, 0.6941], ["O", 0.9385, 0.5126, 0.6232], ["Si", 0.4609, 0.8351, 0.7396], ["O", 0.0824, 0.255, 0.5824], ["Si", 0.6213, 0.1198, 0.4579], ["O", 0.1331, 0.9069, 0.8922], ["O", 0.2995, 0.8021, 0.4945], ["O", 0.2997, 0.251, 0.6118], ["O", 0.9297, 0.7806, 0.8823], ["O", 0.7168, 0.2068, 0.4313], ["O", 0.277, 0.5098, 0.9455], ["O", 0.9793, 0.1101, 0.7467], ["O", 0.0248, 0.5523, 0.6909], ["O", 0.2253, 0.7266, 0.4263], ["O", 0.4311, 0.8666, 0.6966], ["Ba", 0.9185, 0.1121, 0.6649], ["O", 0.2317, 0.5951, 0.7202], ["O", 0.7203, 0.8378, 0.8448], ["Ba", 0.1268, 0.468, 0.8349], ["Si", 0.0801, 0.1127, 0.567], ["O", 0.971, 0.0429, 0.5897], ["Ba", 0.3817, 0.3714, 0.4999], ["Ba", 0.9764, 0.2485, 0.4714], ["O", 0.3831, 0.8814, 0.4035], ["Si", 0.838, 0.312, 0.8457], ["O", 0.8464, 0.6251, 0.8349], ["Ba", 0.8906, 0.902, 0.4894], ["Ba", 0.0501, 0.6159, 0.5681], ["Si", 0.8741, 0.0647, 0.9373], ["Ba", 0.2428, 0.1059, 0.9106], ["O", 0.0371, 0.8229, 0.6207], ["O", 0.5123, 0.8067, 0.9631], ["O", 0.2535, 0.2824, 0.8513], ["O", 0.6066, 0.1189, 0.9873], ["Si", 0.2606, 0.6265, 0.9159], ["O", 0.3741, 0.0955, 0.8237], ["O", 0.3836, 0.4466, 0.7555], ["Si", 0.9634, 0.78, 0.7645], ["O", 0.0248, 0.0411, 0.4357], ["O", 0.0087, 0.7973, 0.9521], ["O", 0.9897, 0.3227, 0.6761], ["Si", 0.8483, 0.7716, 0.8446], ["Ba", 0.2592, 0.2703, 0.6899], ["Si", 0.3949, 0.8602, 0.9403], ["O", 0.5829, 0.3135, 0.7444], ["O", 0.4154, 0.9443, 0.7686], ["Ba", 0.2477, 0.8881, 0.6478], ["O", 0.466, 0.2164, 0.882], ["O", 0.4344, 0.911, 0.8995], ["Si", 0.3716, 0.5767, 0.7323], ["O", 0.6713, 0.6156, 0.7863], ["O", 0.6147, 0.5682, 0.8578], ["O", 0.1192, 0.6228, 0.99], ["O", 0.7805, 0.4374, 0.9561], ["O", 0.0627, 0.7069, 0.4813], ["Ba", 0.5106, 0.4374, 0.9132], ["Si", 0.066, 0.5535, 0.4751], ["Ba", 0.533, 0.769, 0.4612], ["O", 0.5539, 0.0159, 0.4285], ["O", 0.1518, 0.0452, 0.6965], ["Ba", 0.9876, 0.0606, 0.8321]]}, "structure_after_r2scan": {"lattice_angstrom": [[10.99, 0.0, 0.0], [0.0, 10.99, 0.0], [0.0, 0.0, 34.951]], "sites_fractional": [["Si", 0.9811, 0.9889, 0.3945], ["Si", 0.265, 0.2747, 0.3994], ["Si", 0.9658, 0.4728, 0.3894], ["Si", 0.2731, 0.7818, 0.3889], ["Si", 0.4834, 0.9823, 0.391], ["Si", 0.7604, 0.2699, 0.3886], ["Si", 0.4663, 0.4905, 0.3982], ["Si", 0.7772, 0.7732, 0.3961], ["Ge", 0.1215, 0.3683, 0.3559], ["Si", 0.3742, 0.1345, 0.358], ["Ge", 0.1214, 0.8834, 0.354], ["Si", 0.3757, 0.6292, 0.3546], ["Ge", 0.6115, 0.3842, 0.3568], ["Si", 0.8761, 0.1285, 0.3538], ["Ge", 0.6249, 0.8677, 0.355], ["Si", 0.8728, 0.6295, 0.355], ["Si", 0.0004, 0.2473, 0.3138], ["Ge", 0.254, 0.0078, 0.3149], ["Si", 0.0007, 0.7489, 0.3148], ["Ge", 0.2479, 0.501, 0.3153], ["Si", 0.4988, 0.2505, 0.3155], ["Ge", 0.75, 0.0006, 0.3146], ["Si", 0.5004, 0.7468, 0.314], ["Ge", 0.7468, 0.5029, 0.315], ["Si", 0.1236, 0.1264, 0.2751], ["Si", 0.3764, 0.3736, 0.2751], ["Si", 0.1236, 0.6264, 0.2751], ["Si", 0.3764, 0.8736, 0.2751], ["Si", 0.6236, 0.1264, 0.2751], ["Si", 0.8764, 0.3736, 0.2751], ["Si", 0.6236, 0.6264, 0.2751], ["Si", 0.8764, 0.8736, 0.2751], ["Si", 0.9986, 0.0014, 0.2367], ["Si", 0.2514, 0.2486, 0.2367], ["Si", 0.9986, 0.5014, 0.2367], ["Si", 0.2514, 0.7486, 0.2367], ["Si", 0.4986, 0.0014, 0.2367], ["Si", 0.7514, 0.2486, 0.2367], ["Si", 0.4986, 0.5014, 0.2367], ["Si", 0.7514, 0.7486, 0.2367], ["Ge", 0.1236, 0.3736, 0.1974], ["Si", 0.3764, 0.1264, 0.1974], ["Ge", 0.1236, 0.8736, 0.1974], ["Si", 0.3764, 0.6264, 0.1974], ["Ge", 0.6236, 0.3736, 0.1974], ["Si", 0.8764, 0.1264, 0.1974], ["Ge", 0.6236, 0.8736, 0.1974], ["Si", 0.8764, 0.6264, 0.1974], ["Si", 0.9986, 0.2486, 0.1572], ["Ge", 0.2514, 0.0014, 0.1572], ["Si", 0.9986, 0.7486, 0.1572], ["Ge", 0.2514, 0.5014, 0.1572], ["Si", 0.4986, 0.2486, 0.1572], ["Ge", 0.7514, 0.0014, 0.1572], ["Si", 0.4986, 0.7486, 0.1572], ["Ge", 0.7514, 0.5014, 0.1572], ["Si", 0.1236, 0.1264, 0.1179], ["Si", 0.3764, 0.3736, 0.1179], ["Si", 0.1236, 0.6264, 0.1179], ["Si", 0.3764, 0.8736, 0.1179], ["Si", 0.6236, 0.1264, 0.1179], ["Si", 0.8764, 0.3736, 0.1179], ["Si", 0.6236, 0.6264, 0.1179], ["Si", 0.8764, 0.8736, 0.1179], ["Si", 0.9946, 0.0029, 0.0786], ["Si", 0.2472, 0.2546, 0.0798], ["Si", 0.0013, 0.4997, 0.0766], ["Si", 0.2513, 0.7505, 0.0779], ["Si", 0.503, 0.9944, 0.0815], ["Si", 0.7532, 0.2504, 0.0792], ["Si", 0.4974, 0.5, 0.0784], ["Si", 0.7578, 0.7445, 0.0798], ["Ge", 0.1156, 0.3608, 0.0352], ["Si", 0.384, 0.1297, 0.047], ["Ge", 0.1161, 0.8734, 0.0386], ["Si", 0.378, 0.6267, 0.0373], ["Ge", 0.6167, 0.3637, 0.0396], ["Si", 0.8807, 0.1352, 0.0381], ["Ge", 0.6259, 0.8634, 0.0426], ["Si", 0.8804, 0.6307, 0.0361], ["Si", 0.0266, 0.2052, 0.9894], ["Ge", 0.2477, 0.0217, 0.0089], ["Si", 0.0224, 0.7349, 0.9949], ["Ge", 0.2316, 0.5138, 0.9981], ["Si", 0.5049, 0.2199, 0.0008], ["Ge", 0.7233, 0.0198, 0.0061], ["Si", 0.5336, 0.721, 0.0013], ["Ge", 0.7335, 0.5062, 0.0019], ["Si", 0.8917, 0.8769, 0.595], ["Si", 0.1591, 0.3251, 0.5936], ["Ba", 0.4747, 0.7437, 0.8454], ["O", 0.3965, 0.6726, 0.7537], ["O", 0.5937, 0.7897, 0.741], ["O", 0.7256, 0.0586, 0.4836], ["O", 0.0231, 0.86, 0.7375], ["O", 0.821, 0.7273, 0.7451], ["O", 0.1241, 0.3936, 0.6352], ["O", 0.8541, 0.3605, 0.8901], ["O", 0.9838, 0.3157, 0.9573], ["O", 0.5181, 0.2038, 0.4752], ["O", 0.6712, 0.571, 0.7168], ["Ba", 0.8289, 0.6894, 0.6611], ["Ba", 0.5609, 0.9794, 0.6518], ["Ba", 0.6328, 0.038, 0.8866], ["Si", 0.6822, 0.6739, 0.7497], ["O", 0.3814, 0.0134, 0.6092], ["O", 0.0402, 0.0815, 0.5194], ["O", 0.4354, 0.276, 0.9653], ["Si", 0.0849, 0.5298, 0.7323], ["O", 0.7876, 0.1967, 0.9397], ["Si", 0.5887, 0.2499, 0.6943], ["O", 0.1869, 0.0101, 0.7688], ["Si", 0.8508, 0.3306, 0.9362], ["O", 0.0783, 0.4059, 0.7549], ["O", 0.6216, 0.6116, 0.6448], ["O", 0.5006, 0.549, 0.4387], ["Si", 0.075, 0.0025, 0.7365], ["O", 0.191, 0.4212, 0.562], ["O", 0.3188, 0.9618, 0.9655], ["O", 0.6214, 0.3825, 0.6753], ["O", 0.3267, 0.5806, 0.8789], ["O", 0.0358, 0.638, 0.7615], ["Ba", 0.858, 0.2936, 0.7517], ["Si", 0.4446, 0.2905, 0.7647], ["Si", 0.5878, 0.5259, 0.6788], ["O", 0.2169, 0.2348, 0.4413], ["O", 0.8773, 0.8833, 0.4026], ["O", 0.1657, 0.0268, 0.5838], ["O", 0.4442, 0.5364, 0.692], ["Si", 0.3298, 0.0391, 0.7768], ["O", 0.2977, 0.7374, 0.9389], ["O", 0.7738, 0.9705, 0.9595], ["O", 0.7501, 0.407, 0.821], ["O", 0.4659, 0.1932, 0.6779], ["Si", 0.3729, 0.2096, 0.8413], ["O", 0.8679, 0.8004, 0.5566], ["O", 0.9322, 0.8115, 0.8071], ["O", 0.9912, 0.0859, 0.9601], ["O", 0.3627, 0.1668, 0.7533], ["Ba", 0.2485, 0.0284, 0.4782], ["Si", 0.2081, 0.6973, 0.4734], ["O", 0.0213, 0.5235, 0.4296], ["O", 0.7386, 0.7389, 0.439], ["O", 0.8653, 0.3691, 0.4046], ["O", 0.2106, 0.5449, 0.4764], ["O", 0.3643, 0.3841, 0.4074], ["O", 0.9574, 0.2924, 0.8255], ["O", 0.7557, 0.179, 0.8425], ["O", 0.4528, 0.2916, 0.8103], ["O", 0.1732, 0.1573, 0.9885], ["Si", 0.9917, 0.429, 0.6565], ["O", 0.1114, 0.6553, 0.9021], ["O", 0.3282, 0.1379, 0.5398], ["O", 0.8791, 0.0297, 0.8943], ["O", 0.9847, 0.4568, 0.5018], ["O", 0.7811, 0.8988, 0.6258], ["O", 0.6178, 0.6106, 0.9839], ["Si", 0.7078, 0.5456, 0.8297], ["Si", 0.3004, 0.1014, 0.583], ["Si", 0.045, 0.7922, 0.9077], ["O", 0.7011, 0.1573, 0.6905], ["O", 0.9114, 0.4994, 0.6258], ["Si", 0.445, 0.8068, 0.7362], ["O", 0.0439, 0.2317, 0.5823], ["Si", 0.6238, 0.1231, 0.4578], ["O", 0.1234, 0.9056, 0.8938], ["O", 0.2967, 0.7806, 0.4969], ["O", 0.2665, 0.229, 0.6079], ["O", 0.9227, 0.7804, 0.8817], ["O", 0.7105, 0.2063, 0.4278], ["O", 0.2663, 0.503, 0.9464], ["O", 0.9673, 0.0903, 0.7491], ["O", 0.0108, 0.5346, 0.6915], ["O", 0.2117, 0.7308, 0.4283], ["O", 0.4049, 0.8411, 0.6942], ["Ba", 0.9006, 0.0966, 0.6603], ["O", 0.2226, 0.5637, 0.7178], ["O", 0.7129, 0.8309, 0.8441], ["Ba", 0.1185, 0.4523, 0.8338], ["Si", 0.0446, 0.0914, 0.5649], ["O", 0.9304, 0.0223, 0.5853], ["Ba", 0.3634, 0.3502, 0.4967], ["Ba", 0.9378, 0.2332, 0.4713], ["O", 0.3762, 0.8822, 0.4066], ["Si", 0.8267, 0.3033, 0.8467], ["O", 0.8362, 0.6178, 0.836], ["Ba", 0.8807, 0.8886, 0.4867], ["Ba", 0.0054, 0.5911, 0.5652], ["Si", 0.8653, 0.0646, 0.9376], ["Ba", 0.2344, 0.1096, 0.9149], ["O", 0.0023, 0.8096, 0.6189], ["O", 0.504, 0.8061, 0.9644], ["O", 0.2362, 0.2569, 0.8476], ["O", 0.599, 0.1112, 0.9887], ["Si", 0.2494, 0.6183, 0.9161], ["O", 0.3611, 0.0701, 0.8209], ["O", 0.3722, 0.4162, 0.7522], ["Si", 0.9534, 0.7609, 0.764], ["O", 0.0269, 0.03, 0.4364], ["O", 0.9977, 0.7941, 0.9529], ["O", 0.9527, 0.3086, 0.6788], ["Si", 0.8411, 0.7648, 0.8444], ["Ba", 0.2443, 0.2464, 0.6865], ["Si", 0.3863, 0.8546, 0.9408], ["O", 0.5715, 0.2829, 0.7416], ["O", 0.4068, 0.9151, 0.7669], ["Ba", 0.2167, 0.8678, 0.6446], ["O", 0.4475, 0.2003, 0.8801], ["O", 0.4274, 0.9043, 0.9], ["Si", 0.3627, 0.5478, 0.7299], ["O", 0.6522, 0.6092, 0.7898], ["O", 0.6068, 0.56, 0.8614], ["O", 0.1139, 0.6228, 0.9893], ["O", 0.7682, 0.4362, 0.9557], ["O", 0.0576, 0.6917, 0.4849], ["Ba", 0.4961, 0.424, 0.9142], ["Si", 0.0572, 0.5405, 0.4735], ["Ba", 0.5267, 0.7569, 0.4626], ["O", 0.5511, 0.0131, 0.4321], ["O", 0.1264, 0.0288, 0.6938], ["Ba", 0.9887, 0.0503, 0.8343]]}, "definitions": "The barrier for holes is the channel's valence edge less the insulator's, and that for electrons is the insulator's conduction edge less the channel's. By our own rule, the glass's valence edge passes over one filled level for every 20 anions, which in oxides usually puts it 0.2 to 0.7 eV under the highest, and with nitrogen can put it further. Its conduction edge passes over up to as many empty levels that are spread over fewer than ten atoms.", "run_times": ["r²SCAN and HSE06 on the channel's crystal in our DFT code (8 atoms): 120 s on 16 vCPUs (Intel Xeon).", "melt, quench and vibrations of the glass with PET-MAD, 6 runs (104 atoms): 977 to 2,021 s each on 4 vCPUs (AMD EPYC, Intel Xeon).", "r²SCAN relaxation of the glass in our DFT code, 6 runs (104 atoms): 149 to 1,485 s each on 16 vCPUs (AMD EPYC, Intel Xeon).", "levels of the glass in our DFT code, once with HSE06 and twice with dielectric-dependent PBE0, 6 runs (104 atoms): 160 to 282 s each on 16 vCPUs (AMD EPYC).", "melt and quench of the insulator on the channel with PET-MAD, 10 runs (221 atoms): 828 to 1,440 s each on 16 vCPUs (AMD EPYC).", "r²SCAN relaxation of the stack in our DFT code, 10 runs (221 atoms): 149 to 398 s each on 16 vCPUs (AMD EPYC, Intel Xeon)."]}